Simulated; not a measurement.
{"film": "amorphous Y₂O₃", "guest": "Al", "charge": "+1", "method": "Plane-wave PAW DFT in our DFT code, at Γ, in fixed periodic cells with one added atom of the guest. Many starts were proposed by a learned potential, and r²SCAN found every structure here, with a cutoff of 330 eV, coarse grids and a held total spin. Energies are single points at those structures, with a free spin and the program's search for lower electronic states, in r²SCAN, r²SCAN+rVV10 and PBEsol at 570 eV, and in HSE06 and DD-PBE0 at 510 eV. (The cutoffs are smooth, and the program's warnings quote their upper ends, 10% higher.) Another method may prefer another site, spin or path than r²SCAN's. DD-PBE0 is PBE0 with 1/ε∞ of exact exchange, here 0.26. A full shell with a wide gap was tested for a magnetic state only in r²SCAN. There is no spin–orbit coupling, and no thermal or zero-point term. A cell's highest filled and lowest empty Kohn–Sham levels are given where they lie at the guest, shifted for its images, which can put them outside the gap.", "cells": "The film is modelled by 6 periodic cells, with no surface, which were chosen from 12 for a low energy and a wide gap. First the learned potential PET-MAD-S 1.6 quenched them from the melt at a median rate of about 600 K/ps, with springs to keep hot anions from pairing. r²SCAN, in an earlier build of our DFT code, then aged each by keeping whichever of over 100 local disturbances lowered it, and r²SCAN+rVV10 relaxed it to zero stress. This record uses 1 of them. Cell 1 is left out, as its film partly crystallised during the searches.", "check_against_measurements": "This film and charge haven't been checked. In the method's main check, which it missed, singly charged ions' barriers in SiO₂ and As₂Se₃ were about a quarter too low. Six looser comparisons were from 56% too low to 31% too high, and four disputed or doubtful measurements were missed by factors of 2 to 9.", "known_errors": "Cells' barriers scatter by a median 21% of their mean. A missed chain leaves a barrier too high, and a missed site too low. Searched twice as hard from another seed, 11 barriers under 2.8 eV moved by a mean of 7% (37% at worst). Higher ones are usually too high: 11 moved by a mean of 12% (39% at worst), mostly downwards. The RPA, at r²SCAN's structures, differed from 113 full shells' barriers by a mean of 4%, and VASP's r²SCAN from 14 barriers by 1%. In cells four times as large, 9 barriers at charge +1 moved by a mean of 1.4%, and 3 other saddles weren't found again. Real films have rarer and deeper traps, and other defects, than a few small cells do.", "film_alone": {"atoms_in_a_cell": {"O": 63, "Y": 42}, "density_g_per_cm3": 5.19, "r²SCAN_permittivity_at_Γ_as_a_median_of_three_cells": {"static": 17.87, "optical": 3.85}, "gap_at_Γ_eV": {"r²SCAN": 4.22, "r²SCAN+rVV10": 4.15, "PBEsol": 3.64, "HSE06": 5.21, "DD-PBE0": 6.03}}, "definitions": "A cell's barrier is the highest top on the lowest chain of hops found that takes the guest from its lowest site to a site at least 10 Å away, and counts from the lowest site. The search, in r²SCAN, pulled the guest from the low sites in many directions, ran elastic bands between some of them, converged the saddles that mattered, and relaxed to both sides of each. The other methods were run only at the first site and r²SCAN's one or two highest tops, so they can miss their own highest. It's that atom's own barrier, with no field and no other defect. The charge is the whole cell's, and the barrier has no correction for its images. The film's strain energy is that of its atoms as they stand, with the guest taken away, over the untouched film. Its lasting change compares the last site with the first, each emptied and relaxed. Two of the film's atoms count as bonded up to 0.33 Å over their covalent radii's sum, unless both are Si, Ge, B or P and they share two or more N, O or C neighbours. A bond is listed as broken or made only if their distance also changes by over 0.5 Å, and a metal's contacts with metals, Si or Ge aren't listed.", "this_charge's_mean_energy_over_the_stablest_at_mid-gap_eV": {"r²SCAN": 2.26, "HSE06": 2.74}, "mean_barrier_eV": {"r²SCAN": 3.27, "r²SCAN+rVV10": 3.26, "PBEsol": 3.05, "HSE06": 3.26, "DD-PBE0": 3.27}, "methods_spread_percent_of_r²SCAN's": 7, "rates": {"about": "log₁₀ of the rate a second of such a move, from each method's mean barrier, with an assumed prefactor of 10¹³ a second, no field, and the film and the charge unchanged. An error of 0.2 eV is 1.5 powers of ten at 400 °C.", "100 °C": {"r²SCAN": -31.2, "r²SCAN+rVV10": -31.0, "PBEsol": -28.2, "HSE06": -31.0, "DD-PBE0": -31.2, "r²SCAN's_slowest_and_fastest_cells": [-31.2, -31.2]}, "400 °C": {"r²SCAN": -11.5, "r²SCAN+rVV10": -11.4, "PBEsol": -9.8, "HSE06": -11.4, "DD-PBE0": -11.5, "r²SCAN's_slowest_and_fastest_cells": [-11.5, -11.5]}}, "by_cell": {"cell 2": {"search": "9 paths that a learned potential proposed, 198 pulls and 10 bands met 167 sites and 60 converged saddles, in 12,766 force calls, of which the last 5,318 gained little or nothing.", "barrier_eV": {"r²SCAN": 3.27, "r²SCAN+rVV10": 3.26, "PBEsol": 3.05, "HSE06": 3.26, "DD-PBE0": 3.27}, "r²SCAN": {"lowest_site": {"film's_bonds_changed": {"broken": {"Y–O": 10}, "made": {"Y–O": 9}}, "neighbours_Å": "O 1.79, O 1.80, O 1.81, Y 2.92", "guest's_Bader_charge_e": 1.43, "cell's_moment_μB": 0, "highest_filled_level": {"over_the_film's_valence_edge_eV": 2.23, "share_on_the_guest": 0.32}, "film's_strain_energy_eV": 4.28, "atoms_within_3.6_Å_of_the_guest_xyz": "O 0.80 0.97 -1.28; O -1.28 -0.94 -0.85; O 1.22 -1.06 0.82; O 1.41 1.79 1.44; Y -2.73 0.98 0.31; Y 0.18 3.00 -0.14; Y -0.22 -1.98 2.38; O 1.96 -1.88 -1.63; Y 2.91 0.13 -1.27; Y -0.35 1.55 2.77; Y -0.04 -1.99 -2.68; O -2.11 2.55 -1.09; O 0.61 -0.26 3.46; O -2.38 0.64 2.56"}, "highest_top": {"distance_from_the_lowest_site_Å": 3.8, "film's_bonds_changed_since_then": {"broken": {"Y–O": 8}, "made": {"Y–O": 9}}, "neighbours_Å": "O 1.75, O 1.79, Y 2.74, Y 3.26", "guest's_Bader_charge_e": 1.13, "cell's_moment_μB": 0, "highest_filled_level": {"over_the_film's_valence_edge_eV": 1.74, "share_on_the_guest": 0.42}, "film's_strain_energy_eV": 3.3, "atoms_within_3.6_Å_of_the_guest_xyz": "O 0.39 1.44 0.92; O -1.10 0.68 -1.25; O -1.09 -2.08 -1.32; Y 0.33 -0.22 2.71; Y 0.19 -0.85 -2.67; Y 0.38 2.72 -0.96; O 1.52 1.19 -2.23; O -2.05 -1.53 1.59; Y -2.85 -0.98 -0.50; O 3.06 0.11 0.90; O 2.25 -1.48 -1.80; Y -0.41 -3.08 0.96; O -3.41 0.80 0.61"}, "hops": [{"top_eV": 2.3, "neighbours_at_the_top_Å": "O 1.72, O 1.73, O 1.80, O 2.25", "next_site_eV": 0.97, "neighbours_there_Å": "O 1.78, O 1.80, O 1.95, O 1.98", "guest_moves_Å": 2.6, "film's_largest_move_Å": 2.0, "lesser_sites_passed": 5}, {"top_eV": 3.27, "neighbours_at_the_top_Å": "O 1.75, O 1.79, Y 2.74, Y 3.26", "next_site_eV": 1.6, "neighbours_there_Å": "O 1.77, O 1.80, O 1.84", "guest_moves_Å": 2.8, "film's_largest_move_Å": 2.0, "lesser_sites_passed": 4}, {"top_eV": 2.13, "neighbours_at_the_top_Å": "O 1.80, O 1.84, O 1.90", "next_site_eV": 1.63, "neighbours_there_Å": "O 1.79, O 1.80, O 1.81", "guest_moves_Å": 1.3, "film's_largest_move_Å": 0.8}, {"top_eV": 2.24, "neighbours_at_the_top_Å": "O 1.79, O 1.85, O 2.36, Y 2.88, Y 2.90", "next_site_eV": 1.09, "neighbours_there_Å": "O 1.84, O 1.89, O 1.90, Y 3.23", "guest_moves_Å": 2.4, "film's_largest_move_Å": 1.1, "lesser_sites_passed": 3}, {"top_eV": 2.23, "top_is": "the highest point of a pull or a band, as no saddle converged", "neighbours_at_the_top_Å": "O 1.83, O 1.91, O 2.24, O 2.25", "next_site_eV": -0.01, "neighbours_there_Å": "O 1.80, O 1.82, O 1.87, Y 3.18", "guest_moves_Å": 0.2, "film's_largest_move_Å": 2.2, "lesser_sites_passed": 1}, {"top_eV": 2.95, "neighbours_at_the_top_Å": "O 1.73, O 1.77, O 2.14, Y 2.62, Y 2.67, Y 3.61", "next_site_eV": 2.93, "neighbours_there_Å": "O 1.74, O 1.76, O 1.89, Y 2.59, Y 2.66, Y 3.69", "guest_moves_Å": 3.3, "film's_largest_move_Å": 2.7, "lesser_sites_passed": 1}], "film's_bonds_changed_at_the_end": {"broken": {"Y–O": 8}, "made": {"Y–O": 12}}, "lasting_change_in_the_film_eV": -0.28}}}, "run_times": ["further relaxations at one charge, in r²SCAN at the searches' cutoff, in our DFT code (106 atoms): 1,235 s on 8 vCPUs (AMD EPYC).", "a stretch of the search for hops, in r²SCAN at the searches' cutoff, in our DFT code, 5 runs (106 atoms): 3 to 7,628 s each on 8 vCPUs (AMD EPYC, Intel Xeon).", "searches for saddles and their ends with a learned potential, and not DFT, 2 runs (106 atoms): 525 to 576 s each on one shared H100.", "saddles from proposed paths, in r²SCAN at the searches' cutoff, in our DFT code (106 atoms): 8,420 s on 8 vCPUs (AMD EPYC).", "bands that could complete a lower chain, in r²SCAN at the searches' cutoff, in our DFT code (106 atoms): 48 s on one H100.", "single points in r²SCAN, with the search for lower states, in our DFT code, 4 runs (105 to 106 atoms): 167 to 1,504 s each on 8 vCPUs (AMD EPYC).", "single points in r²SCAN, then r²SCAN+rVV10, then PBEsol, with the search for lower states, in our DFT code, 2 runs (106 atoms): 196 to 220 s each on 8 vCPUs (AMD EPYC).", "single points in HSE06, then DD-PBE0, with the search for lower states, in our DFT code, 2 runs (106 atoms): 15 to 19 s each on one H200.", "relaxations of the film with the guest taken out, in r²SCAN at the searches' cutoff, in our DFT code (105 atoms): 774 s on 4 vCPUs (Intel Xeon)."]}